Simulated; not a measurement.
{"formula": "TlSbO3", "space_group": "P-31c", "property": "Bader charges", "method": {"name": "r²SCAN+rVV10, with Bader's analysis of the density", "program": "our DFT code", "known_error": "In our tests on over 100 crystals, our DFT code's and VASP's mean charges of an element differed by 0.01 e in the median, and by about 0.3 e at most, in perchlorates, where our DFT code's match a calculation with all the electrons."}, "notes": ["A Bader charge is not an oxidation state: in a salt it's usually smaller, and in an alloy it also counts how the atoms share the space.", "Our own script averages the atoms' charges, and gives any maximum of the density on a bond between two like atoms of a non-metal or metalloid to those atoms.", "The values leave out spin–orbit coupling.", "The remaining notes are on the crystal's structure and ground state.", "The gap in r²SCAN+rVV10 is typically 20 to 30% too narrow, by our tests."], "structure": {"cell": {"a": 5.322, "c": 14.044}, "sites": [["Tl", "4f", "1/3", "2/3", 0.5628], ["Sb", "2a", 0, 0, 0.25], ["Sb", "2c", "1/3", "2/3", 0.25], ["O", "12i", 0.0477, 0.3333, 0.1711]], "relaxed_in": "r²SCAN+rVV10", "starting_structure": "a calculated one from the Open Quantum Materials Database"}, "values": {"mean_charges_e": {"Tl": 0.77, "Sb": 3.03, "O": -1.27}, "mean_basin_volumes_Å3": {"Tl": 30.3, "Sb": 9.2, "O": 15.0}}, "ground_state": {"method": "r²SCAN+rVV10", "program": "our DFT code", "energy_above_hull_meV_per_atom": 0, "magnetic_order": "none"}, "run_times": {"this_property": ["Our DFT code, r²SCAN+rVV10 single point with Bader charges (20 atoms, 147 k-points): 13 s on 16 vCPUs (AMD EPYC)."]}}